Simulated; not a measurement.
{"material": "VIr₃ on InGaAs₂(001)", "family": "metallic compounds on III–V and II–VI semiconductors", "design": {"semiconductor": "InGaAs2", "face": "(001)", "contact": "VIr3"}, "name": "VIr₃ on InGaAs₂(001)", "semiconductor": "InGaAs2", "semiconductor_face": "(001)", "contact": "VIr3", "contact_structure": "relaxed from COD 1538096", "contact_space_group": "Pm-3m", "spin": "none, so any magnetic order is left out", "terminating_element": null, "segregated_element": null, "method": "Periodic cells of alternating semiconductor and contact, each with two interfaces and its own orientation of the contact, which takes the strain. The learned potential PET-MAD chose each cell's endings and arrangement. Our DFT code then relaxed all but the semiconductor's middle in r²SCAN (PAW, 480 eV). A barrier joins r²SCAN's Fermi level to the bulk's HSE06 band edges through the electrostatic potential in that middle, with spin–orbit coupling in the valence edge. It and the interface energy are means of the cell's two interfaces. The interface energy is against the bulk semiconductor and the strained contact, whose strain energy is the learned potential's, at the chemical potentials given, which are in the middle of any range that is left free, and against the pure element for any added atoms. That with no reservoir has each cell at the potentials that favour it least, of those that the two crystals allow with the difference between the two mixed elements held as given. A relaxation has settled once its forces are under 0.12 eV/Å and the next step promises under 0.03 eV, or once they are under 0.35 eV/Å and two steps have gained under 0.03 eV.", "check_against_measurements": {"summary": "This method failed its comparison with measurements on such contacts. Against 47 published barriers of cleanly laid contacts on III–V crystals, nearly all pure metals and two on an antimony-covered face, it was 0.30 eV off (root mean square), and 0.19 eV too low on average. The difference between two contacts on one crystal was 0.22 eV off, which is worse than the 0.17 eV of predicting none, though the difference between two semiconductors under one metal did beat that. These compounds, the ordered alloys and interface energies are unchecked. So these values are this method's, and aren't known to be a real contact's.", "properties": {}}, "notes": ["with one cell, the barrier is that of the arrangement found, and another search could give a different one", "arsenic's chemical potential is against its layers as r²SCAN relaxed them, which lie much further apart than in grey arsenic", "every interface is clean and at 0 K; the search lets the outer 3 to 4 Å of each crystal mix, which for a reactive metal can take up most or all of the contact, as that may be only 11 Å thick", "the search is short and can miss the lowest arrangement, and the barriers have no image lowering or band bending", "the k-mesh is shifted to leave out the zone's centre, so states at a band's very edge aren't sampled; a negative barrier means that the Fermi level lies in the band, and its size is rough", "VASP supplied the band edges' small steps from the k-mesh to the true extrema, and the spin–orbit shift", "the two mixed elements' chemical potentials differ as the energies of formation of InAs and GaAs do, or as nearly as the contact allows", "InGaAs₂ is an ordered crystal, which stands for the alloy with equal parts"], "caution": "Some of these results are doubtful; see the notes after them.", "electron_barrier_eV": -0.21, "hole_barrier_eV": 0.73, "hse06_band_gap_eV": 0.52, "interface_energy_J_per_m2": 1.34, "interface_energy_with_no_reservoir_J_per_m2": 1.84, "values_are": "means over the cells", "cells_without_a_result": 0, "barrier_standard_error_eV": 0.29, "barrier_standard_error_is": "from the difference between a cell's two interfaces", "chemical_potentials_against_the_elements_eV": {"In": -0.36, "Ga": -0.49, "As": -0.36, "V": -1.07, "Ir": -0.36}, "cells": [{"contact_face": "(100)", "contact_strains_percent": [-2.5, -2.5], "area_angstrom2": 69.0, "formula": "As35Ga17In16Ir55V15", "electron_barrier_eV": -0.21, "hole_barrier_eV": 0.73, "interface_energy_J_per_m2": 1.34, "rough_electron_barriers_at_the_semiconductors_upper_and_lower_faces_from_the_field_in_its_middle_eV": [-0.5, 0.08], "k_mesh": [4, 4, 1], "largest_force_eV_per_angstrom": 0.095, "relaxation_settled": true, "thickest_mixed_layer_angstrom": 0.0, "contact_atoms": 70, "contact_atoms_over_3.6_angstrom_from_the_semiconductors": 45, "structure_from_the_learned_potential": {"lattice_angstrom": [[8.308, 0.0, 0.0], [0.0, 8.308, 0.0], [2.529, 1.811, 38.533]], "species": ["Ir", "Ir", "Ir", "Ir", "Ir", "V", "V", "V", "V", "V", "Ir", "Ir", "Ir", "Ir", "Ir", "Ir", "Ir", "Ir", "Ir", "Ir", "As", "As", "As", "As", "In", "In", "In", "As", "As", "As", "In", "As", "Ga", "Ga", "Ga", "Ga", "As", "As", "As", "As", "In", "In", "In", "In", "As", "As", "As", "As", "Ga", "Ga", "Ga", "Ga", "As", "As", "As", "As", "In", "In", "In", "In", "As", "As", "As", "As", "Ga", "Ga", "Ga", "Ga", "As", "As", "As", "As", "In", "In", "In", "In", "As", "As", "As", "As", "Ga", "Ga", "Ga", "Ga", "Ga", "As", "As", "As", "Ir", "Ir", "Ir", "Ir", "Ir", "Ir", "Ir", "Ir", "Ir", "Ir", "V", "V", "V", "V", "V", "Ir", "Ir", "Ir", "Ir", "Ir", "Ir", "Ir", "Ir", "Ir", "Ir", "Ir", "Ir", "Ir", "Ir", "Ir", "V", "V", "V", "V", "V", "Ir", "Ir", "Ir", "Ir", "Ir", "Ir", "Ir", "Ir", "Ir", "Ir", "Ir", "Ir", "Ir", "Ir", "Ir"], "cartesian_positions_angstrom": [[6.245, 3.448, -15.408], [4.558, 6.759, -15.394], [2.916, 1.728, -15.388], [7.941, 0.093, -15.362], [1.282, 5.113, -15.351], [5.453, 0.948, -15.334], [7.083, 5.932, -15.3], [8.748, 2.619, -15.316], [3.761, 4.242, -15.314], [2.098, 7.576, -15.219], [5.409, 5.104, -13.529], [6.238, 7.588, -13.521], [7.082, 1.782, -13.537], [7.901, 4.25, -13.505], [3.799, 0.129, -13.492], [4.598, 2.588, -13.538], [2.12, 3.407, -13.505], [1.25, 0.962, -13.42], [2.946, 5.918, -13.416], [8.74, 6.747, -13.34], [6.22, 3.471, -11.859], [7.676, 0.174, -11.752], [1.23, 4.885, -11.794], [2.238, 7.704, -11.752], [5.017, 6.566, -11.313], [3.064, 2.14, -11.306], [6.554, 1.995, -9.619], [0.552, 2.117, -8.617], [4.08, 1.982, -8.809], [4.288, 6.198, -8.756], [1.791, 6.23, -9.422], [7.738, 6.282, -8.581], [-0.003, 0.038, -7.274], [8.307, 4.18, -7.286], [4.143, -0.042, -7.305], [4.187, 4.073, -7.341], [6.208, 8.34, -5.925], [6.226, 4.124, -5.928], [2.088, -0.024, -5.922], [2.116, 4.177, -5.947], [6.231, 6.231, -4.323], [6.231, 2.077, -4.323], [2.077, 6.231, -4.323], [2.077, 2.077, -4.323], [0.0, 6.231, -2.726], [8.308, 2.077, -2.726], [4.154, 6.231, -2.726], [4.154, 2.077, -2.726], [0.0, 0.0, -1.363], [8.308, 4.154, -1.363], [4.154, 0.0, -1.363], [4.154, 4.154, -1.363], [6.231, 8.308, 0.0], [6.231, 4.154, 0.0], [2.077, 0.0, 0.0], [2.077, 4.154, 0.0], [6.231, 6.231, 1.597], [6.231, 2.077, 1.597], [2.077, 6.231, 1.597], [2.077, 2.077, 1.597], [0.0, 6.231, 3.195], [8.308, 2.077, 3.195], [4.154, 6.231, 3.195], [4.154, 2.077, 3.195], [0.0, 0.0, 4.557], [8.308, 4.154, 4.557], [4.154, 0.0, 4.557], [4.154, 4.154, 4.557], [6.253, 8.272, 5.958], [6.222, 4.198, 5.946], [2.055, 0.008, 5.935], [2.086, 4.17, 5.926], [6.11, 2.092, 7.468], [2.123, 2.105, 7.506], [2.123, 6.242, 7.518], [6.234, 6.226, 7.638], [8.242, 2.33, 9.093], [4.113, 1.6, 9.106], [0.121, 6.038, 9.243], [4.106, 6.219, 9.296], [8.109, 8.351, 9.713], [4.315, 3.862, 9.692], [8.061, 2.815, 11.598], [0.555, 5.486, 11.708], [3.771, 6.83, 11.751], [2.3, 1.818, 11.792], [5.36, 3.684, 11.89], [7.016, 0.085, 11.886], [6.288, 1.916, 13.412], [1.33, 3.583, 13.458], [7.14, 4.442, 13.459], [0.476, 1.078, 13.478], [2.145, 6.073, 13.53], [2.964, 0.237, 13.537], [5.412, 7.707, 13.539], [3.8, 2.74, 13.55], [7.955, 6.903, 13.577], [4.62, 5.25, 13.59], [7.962, 2.743, 15.28], [4.614, 1.085, 15.337], [1.306, 7.723, 15.34], [2.973, 4.406, 15.345], [6.294, 6.075, 15.353], [2.11, 1.918, 15.396], [7.103, 0.285, 15.4], [5.502, 3.564, 15.402], [0.477, 5.21, 15.413], [3.784, 6.903, 15.453], [3.799, 2.747, 17.34], [0.467, 1.086, 17.351], [5.46, 7.735, 17.358], [2.128, 6.068, 17.369], [7.126, 4.406, 17.364], [4.63, 5.235, 17.359], [1.305, 3.572, 17.363], [6.289, 1.92, 17.362], [2.96, 0.263, 17.359], [7.948, 6.901, 17.347], [2.966, 4.403, 19.285], [7.947, 2.742, 19.281], [4.631, 1.086, 19.281], [1.308, 7.733, 19.285], [6.291, 6.072, 19.28], [5.449, 3.583, 19.282], [2.131, 1.914, 19.284], [7.125, 0.253, 19.281], [3.795, 6.9, 19.281], [0.472, 5.238, 19.29], [3.794, 2.743, 21.202], [0.477, 1.087, 21.221], [5.454, 7.732, 21.195], [2.141, 6.076, 21.219], [7.112, 4.408, 21.208], [4.624, 5.242, 21.224], [1.306, 3.578, 21.218], [6.285, 1.913, 21.189], [2.968, 0.253, 21.214], [7.948, 6.91, 21.206]]}, "structure_relaxed_in_r2scan": {"lattice_angstrom": [[8.308, 0.0, 0.0], [0.0, 8.308, 0.0], [2.527, 1.807, 38.574]], "species": ["Ir", "Ir", "Ir", "Ir", "Ir", "V", "V", "V", "V", "V", "Ir", "Ir", "Ir", "Ir", "Ir", "Ir", "Ir", "Ir", "Ir", "Ir", "As", "As", "As", "As", "In", "In", "In", "As", "As", "As", "In", "As", "Ga", "Ga", "Ga", "Ga", "As", "As", "As", "As", "In", "In", "In", "In", "As", "As", "As", "As", "Ga", "Ga", "Ga", "Ga", "As", "As", "As", "As", "In", "In", "In", "In", "As", "As", "As", "As", "Ga", "Ga", "Ga", "Ga", "As", "As", "As", "As", "In", "In", "In", "In", "As", "As", "As", "As", "Ga", "Ga", "Ga", "Ga", "Ga", "As", "As", "As", "Ir", "Ir", "Ir", "Ir", "Ir", "Ir", "Ir", "Ir", "Ir", "Ir", "V", "V", "V", "V", "V", "Ir", "Ir", "Ir", "Ir", "Ir", "Ir", "Ir", "Ir", "Ir", "Ir", "Ir", "Ir", "Ir", "Ir", "Ir", "V", "V", "V", "V", "V", "Ir", "Ir", "Ir", "Ir", "Ir", "Ir", "Ir", "Ir", "Ir", "Ir", "Ir", "Ir", "Ir", "Ir", "Ir"], "cartesian_positions_angstrom": [[6.247, 3.444, -15.432], [4.567, 6.757, -15.402], [2.918, 1.734, -15.394], [7.958, 0.092, -15.378], [1.276, 5.124, -15.379], [5.429, 0.94, -15.311], [7.07, 5.927, -15.312], [8.748, 2.61, -15.318], [3.758, 4.248, -15.296], [2.101, 7.581, -15.287], [5.424, 5.096, -13.541], [6.255, 7.586, -13.544], [7.079, 1.78, -13.561], [7.907, 4.255, -13.527], [3.794, 0.12, -13.505], [4.596, 2.598, -13.537], [2.103, 3.419, -13.547], [1.257, 0.954, -13.413], [2.935, 5.919, -13.45], [8.751, 6.755, -13.373], [6.222, 3.458, -11.879], [7.66, 0.194, -11.76], [1.254, 4.874, -11.814], [2.254, 7.711, -11.719], [4.992, 6.578, -11.352], [3.062, 2.132, -11.341], [6.562, 1.989, -9.662], [0.539, 2.118, -8.596], [4.08, 2.002, -8.811], [4.293, 6.198, -8.755], [1.788, 6.236, -9.457], [7.75, 6.27, -8.564], [-0.012, 0.034, -7.273], [8.303, 4.18, -7.277], [4.138, -0.035, -7.314], [4.19, 4.08, -7.34], [6.2, 8.337, -5.908], [6.223, 4.127, -5.907], [2.083, -0.02, -5.909], [2.115, 4.174, -5.929], [6.231, 6.231, -4.323], [6.231, 2.077, -4.323], [2.077, 6.231, -4.323], [2.077, 2.077, -4.323], [0.0, 6.231, -2.726], [8.308, 2.077, -2.726], [4.154, 6.231, -2.726], [4.154, 2.077, -2.726], [0.0, 0.0, -1.363], [8.308, 4.154, -1.363], [4.154, 0.0, -1.363], [4.154, 4.154, -1.363], [6.231, 8.308, 0.0], [6.231, 4.154, 0.0], [2.077, 0.0, 0.0], [2.077, 4.154, 0.0], [6.231, 6.231, 1.597], [6.231, 2.077, 1.597], [2.077, 6.231, 1.597], [2.077, 2.077, 1.597], [0.0, 6.231, 3.195], [8.308, 2.077, 3.195], [4.154, 6.231, 3.195], [4.154, 2.077, 3.195], [0.0, 0.0, 4.557], [8.308, 4.154, 4.557], [4.154, 0.0, 4.557], [4.154, 4.154, 4.557], [6.25, 8.262, 5.944], [6.224, 4.196, 5.929], [2.053, 0.007, 5.925], [2.085, 4.171, 5.919], [6.117, 2.084, 7.454], [2.12, 2.102, 7.509], [2.122, 6.242, 7.528], [6.235, 6.216, 7.637], [8.24, 2.33, 9.084], [4.12, 1.619, 9.087], [0.11, 6.044, 9.229], [4.112, 6.243, 9.288], [8.096, 8.353, 9.714], [4.333, 3.88, 9.694], [8.065, 2.842, 11.62], [0.553, 5.47, 11.727], [3.79, 6.852, 11.783], [2.311, 1.8, 11.776], [5.354, 3.709, 11.884], [7.016, 0.07, 11.874], [6.296, 1.926, 13.401], [1.333, 3.58, 13.476], [7.133, 4.438, 13.475], [0.48, 1.084, 13.477], [2.144, 6.072, 13.531], [2.965, 0.243, 13.533], [5.429, 7.722, 13.547], [3.796, 2.741, 13.537], [7.949, 6.903, 13.564], [4.624, 5.252, 13.582], [7.962, 2.749, 15.296], [4.607, 1.084, 15.318], [1.307, 7.714, 15.309], [2.978, 4.414, 15.322], [6.29, 6.081, 15.329], [2.111, 1.919, 15.4], [7.108, 0.296, 15.405], [5.501, 3.554, 15.406], [0.476, 5.215, 15.409], [3.792, 6.903, 15.448], [3.797, 2.751, 17.358], [0.472, 1.085, 17.371], [5.46, 7.731, 17.358], [2.13, 6.068, 17.36], [7.127, 4.41, 17.37], [4.634, 5.235, 17.362], [1.308, 3.575, 17.367], [6.292, 1.919, 17.374], [2.966, 0.264, 17.36], [7.95, 6.903, 17.354], [2.967, 4.408, 19.305], [7.951, 2.746, 19.281], [4.63, 1.085, 19.287], [1.304, 7.731, 19.299], [6.29, 6.071, 19.289], [5.456, 3.58, 19.296], [2.138, 1.916, 19.294], [7.123, 0.26, 19.296], [3.8, 6.902, 19.291], [0.474, 5.239, 19.301], [3.796, 2.744, 21.221], [0.48, 1.088, 21.243], [5.458, 7.731, 21.214], [2.141, 6.075, 21.23], [7.115, 4.408, 21.223], [4.626, 5.239, 21.242], [1.31, 3.577, 21.226], [6.288, 1.914, 21.221], [2.967, 0.252, 21.214], [7.949, 6.91, 21.222]]}}], "notes_on_the_results": {"notes": ["at electron barriers under 0.17 eV the Fermi level is inside r²SCAN's own conduction band, whose electrons may hold the barrier up", "the search could add or remove atoms at the chemical potentials given, as if from a reservoir, and the interface energy includes what that gained; had the two crystals been their only source, with pure elements left over or the alloy's proportions shifted, the same cells would give 1.84 J/m², or less if those elements reacted in turn", "along (001) this ordered alloy is a stack of pure planes, and the search tried only three of each face's four endings, so which parent compound's layer meets the contact, and a surplus of up to a plane, may come from that limit or from only a slight preference", "the calculated gap is 0.2 to 0.4 eV narrower than the measured one"]}, "run_times": ["structure search with the learned potential PET-MAD (138 atoms): 1,231 s on 16 vCPUs (AMD EPYC).", "r²SCAN relaxation in our DFT code (138 atoms): 245 s on 16 vCPUs (AMD EPYC).", "r²SCAN single point in our DFT code (138 atoms): 1,325 s on 16 vCPUs (AMD EPYC)."]}